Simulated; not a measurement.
{"formula": "CoRuAsO6", "space_group": "P-31c", "property": "effective masses", "method": {"name": "r²SCAN+U without spin–orbit coupling or phonons, as the bare bands' conductivity masses, averaged over each edge's carriers at 300 K", "program": "The DFT code and BoltzTraP2 26.3.1"}, "notes": ["A carrier's mass is the harmonic mean over directions.", "The distance to the next band is the least at one k-point, among the states within 0.1 eV of the edge.", "The masses are averaged over magnetic domains.", "The moments are held in their order, which a real crystal may have lost at 300 K. Another order, even of nearly the same energy, can halve or double a heavy mass.", "These masses can depend strongly on the U, and with the same U two codes differed by a quarter in one of our tests. Real carriers in such a crystal may hop as small polarons, which are left out.", "The remaining notes are on the crystal's structure and ground state.", "r²SCAN+U can choose the wrong magnetic order, or give one to a crystal that really has none."], "caution": "Some of these results are doubtful; see the notes after them.", "structure": {"cell": {"a": 4.949, "c": 8.8}, "sites": [["Co", "2b", 0, 0, 0], ["Ru", "2c", "1/3", "2/3", 0.25], ["As", "2d", "2/3", "1/3", 0.25], ["O", "12i", 0.0163, 0.3642, 0.6349]], "relaxed_in": "r²SCAN+U (U = 2.3 eV on Co)", "starting_structure": "a calculated one from the Alexandria database"}, "values": {"electron_mass_mₑ": 2.3, "electron_masses_by_direction_mₑ": {"in the ab plane": 1.6, "along c": 23}, "electron_density_of_states_mass_mₑ": 4.7, "effective_density_of_conduction_states_at_300_K_per_cm3": 2.5e+20, "distance_to_the_next_conduction_band_of_its_spin_eV": 0.0, "hole_mass_mₑ": 3.8, "hole_masses_by_direction_mₑ": {"in the ab plane": 3.6, "along c": 4.2}, "hole_density_of_states_mass_mₑ": 5.1, "effective_density_of_valence_states_at_300_K_per_cm3": 2.9e+20, "distance_to_the_next_valence_band_of_its_spin_eV": 0.0}, "ground_state": {"method": "r²SCAN+U", "program": "dft", "energy_above_hull_meV_per_atom": 32, "magnetic_order": "antiferromagnetic", "kind_of_order_is_decided_in_this_method": false}, "notes_on_the_results": {"notes": ["The gap of these bands, 0.83 eV, is well under HSE06's, 1.88, but HSE06 can overstate the gaps of such compounds, so either may be the nearer.", "The magnetic cell is twice as large as the crystal's primitive cell. That folds the bands, so the next band can be the same one, brought from another wavevector.", "The remaining notes are on the crystal's structure and ground state.", "The magnetic order is undecided, since the states that were compared may fill their orbitals differently.", "In its magnetic order, a distortion strains the crystal by up to 0.2%, which is averaged out in the structure that is given.", "The crystal has moments on Ru, which has no U, and in our tests on such compounds the gap in r²SCAN+U was typically a third of HSE06's.", "The ground state leaves out spin–orbit coupling, which is strong on Ru, and can change or remove the moments, and with them the order and any gap."], "on_the_method": {"known_error": "We have no test on magnets or on bands as narrow as its holes', whose masses depend strongly on the functional and the U, and whose real carriers often hop as small polarons."}}, "run_times": {"this_property": ["r²SCAN+U single point with band energies, 6 runs (36 atoms, 108 k-points, spin-polarised): from 35 s (bands at 1 k-point) to 3.4 min (bands at 320 k-points) on 16 vCPUs (AMD EPYC), summing to 12 min.", "BoltzTraP2, band interpolation and Boltzmann transport (36 atoms, 20 bands, 564 irreducible k-points): 8 s on 4 vCPUs (AMD EPYC).", "Together these used 3.3 vCPU-hours."]}}